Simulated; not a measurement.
{"formula": "YCr4C4", "space_group": "I4/m", "property": "surface energy and work function", "of": {"face": "(1 1 0)", "termination": "half a plane of Y, with C at 0.81 Å beneath it as cut"}, "method": {"name": "r²SCAN on a slab", "program": "dft", "known_error": "In our r²SCAN tests on four faces of Fe and Ni, work functions were 0.25 to 1.0 eV too low, and Fe's mean surface energy matched measurement; other magnets' are untested."}, "notes": ["The slab was started in the crystal's magnetic order, and no other was tried at the face.", "The surface stress is rough: in our test on one face of a metal, it went from 0.8 to 1.9 N/m with the mesh and the thickness.", "The moments are sizes, for each element's outermost atoms, however deep those lie. Each is within a sphere whose radius is about 0.4 of its atom's shortest bond, so a change in that bond at the face changes the value by that alone.", "The cut leaves half of one plane on each side, and a face that ends in a whole plane can have very different values.", "The slab is bare and stoichiometric. A learned potential (PET-OMat) chose its cut and starting positions, from which r²SCAN relaxed it. A reconstruction may have been missed, and no other thickness was tried.", "The remaining notes are on the crystal's structure and ground state.", "r²SCAN can give a metal moments that are too large, or that the real one lacks, and can choose the wrong order."], "caution": "The crystal's structure or ground state is in some doubt; see the notes after the results.", "structure": {"cell": {"a": 7.743, "c": 3.243}, "sites": [["Y", "2a", 0, 0, 0], ["Cr", "8h", 0.178, 0.3654, 0], ["C", "8h", 0.2534, 0.5991, 0]], "relaxed_in": "r²SCAN", "starting_structure": "a guess, made by putting other elements into another crystal's structure, and relaxing or resizing it with learned potentials", "slab": {"atoms": 36, "thickness_A": 11.0, "surface_cell": {"a": 5.71, "b": 6.49, "gamma": 106.5}}}, "values": {"surface_energy_J_per_m2": 2.27, "work_function_eV": 1.99, "tensile_surface_stress_averaged_over_directions_N_per_m": -0.7, "outer_atoms_move_out_from_slab_middle_A": {"Y": -0.25}, "moment_within_spheres_of_topmost_atoms_μB": {"Cr": {"least": 1.67, "greatest": 2.16}}, "their_moment_within_spheres_in_the_crystal_μB": {"Cr": 0.86}}, "ground_state": {"method": "r²SCAN", "program": "dft", "energy_above_hull_meV_per_atom": 0, "magnetic_order": "ferromagnetic", "kind_of_order_is_decided_in_this_method": false}, "notes_on_the_results": {"notes": ["The cut breaks 33.8 Y–Cr (3.15 Å), 22.5 Y–C (2.62 Å), 11.3 Cr–C (1.93 Å), 11.3 Cr–Cr (2.66 Å) and 5.6 Y–Y (3.24 Å) bonds per nm², for the two new faces together.", "Another cut of this face gives 2.49 J/m², as the mean of its two sides.", "The remaining notes are on the crystal's structure and ground state.", "The magnetic order is undecided, since the lowest states are too close to rank with confidence."]}, "run_times": {"this_property": ["The learned potential PET-OMat, first guess at the structure, which DFT may not use (9 atoms): 9 s on 4 vCPUs (Intel Xeon).", "The learned potential PET-OMat, screening and relaxations of candidate slabs, 3 runs (at most 96 atoms): from 36 s (1 face) to 4.0 min (13 faces) on 16 vCPUs (AMD EPYC), summing to 5.8 min.", "r²SCAN relaxation in a fixed cell, 4 runs (spin-polarised, cell with vacuum): from 2.3 min (18 atoms, 84 k-points, 5 steps) to 4.5 min (45 atoms, 36 k-points, 6 steps) on 16 vCPUs (Intel Xeon), summing to 13 min.", "r²SCAN single point, 8 runs (spin-polarised): from 71 s (9 atoms, 1,960 k-points) to 4.0 min (18 atoms, 170 k-points, cell with vacuum) on 16 vCPUs, summing to 16 min.", "Together these used 9.4 vCPU-hours.", "These runs were for 4 cuts of its faces together."]}}